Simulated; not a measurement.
{"step": "Ta(N(CH3)2)(NH2)* → Ta(N(CH3)2)(NH)* + H*", "face": "ε-TaN(10-11)", "about": "Part of a network of reactions for the thermal atomic layer deposition of TaN on itself. The slab was cut from the crystal at rev-vdW-DF2's lattice (a = 5.210, c = 2.913 Å), and is 9.2 Å thick, with its lowest 58% of atoms held and N outermost. In rev-vdW-DF2 it had the lowest surface energy of 12 endings with the film's own formula, of 4 low-index faces that aren't polar, each in its smallest cell. In rev-vdW-DF2's tests of this slab with Cl, CO and an adatom, a finer k-mesh than the energies' moved an energy of adsorption by up to 0.02 eV (0.7%), a wider cell (where the site was the same) by 0.006 eV (0.3%), and more held layers by 0.03 eV (1.1%), where the percentages are of those energies' mean size. Vibrations are taken on a rigid slab, so by the reduced mass the stretch of a bond to one of its N, other than H's, can be a quarter or more too low. The film is taken to be this form of the crystal, though it may grow in another, or be amorphous.", "method": "Plane-wave PAW DFT in our DFT code. rev-vdW-DF2 made the structures and vibrations, from starts that learned potentials proposed, and r²SCAN+rVV10, optB88-vdW and RPBE are single points on those structures. optB88-vdW is close kin to rev-vdW-DF2, so their agreement shows little, and RPBE has no dispersion, so it binds large fragments too weakly. A star marks what is adsorbed. Each fragment is alone in its cell on a clean face, where a film that grows is crowded and rough. Energies are electronic, with no zero-point energy unless they say so. The slab is Ta48N48, with its lowest 56 atoms held, in a cell of 1.12 nm² by 27.5 Å, with a dipole correction. Its k-mesh is 2×2 shifted for structures and 3×3 shifted for energies, which are extrapolated from a Gaussian smearing of 0.2 eV. Each energy had a search for lower electronic states. rev-vdW-DF2's also tested for a magnet, and the other methods have spin only where it found one. Wavenumbers are with the slab held still, so by the reduced mass the stretch of a bond to one of its atoms is too low, by up to about half where that atom is much the lighter. Reactants and products are each at their lowest found, and apart, from runs that aren't among those timed here. Atoms count as bonded within 1.22 times the sum of their covalent radii plus 0.1 Å, and hollows of different stacking aren't told apart.", "search": "The learned potential PET-MAD began 18 scans and 40 guesses with the bonds half made, and refined the lowest, which it also tried at 24 other places. Another learned potential climbed from 32 copies of the lowest tops. DFT tried 3 of the lowest paths, and a lower one may exist. Moves between sites and conformers are taken to be faster than the step. One calculator jumped between all these structures, which is the likely cause of any warning on its trajectory's energy.", "known_errors": ["Against 15 barriers of small molecules on Ru, Rh, Ir and NiAl, derived from measurements (three are those of functionals that match molecular beams, one of them RPBE), the mean absolute error was 0.41 eV (46% of the mean size) in rev-vdW-DF2, 0.50 (55%) in r²SCAN+rVV10, 0.35 (39%) in optB88-vdW and 0.16 (18%) in RPBE. On average rev-vdW-DF2 put the 7 from the gas 0.56 eV (77%) too low, the 5 splittings on the surface 0.29 eV (31%) too low and the 3 recombinations 0.28 eV (22%) too high. In rev-vdW-DF2, 29 differences between them of over 0.2 eV (0.87 on average) were 58% off, and 86% had the right sign. So rev-vdW-DF2 missed our pass mark (0.2 eV and 25%, with differences under 50% off and 85% right in sign). RPBE met it. Trends between faces are barely tested. No measured case had a halogen, a precursor or a large ligand, or was on Mo or a silicide.", "In all 26 whole reactions that were checked against tabulated enthalpies (of metal halides, carbonyls and RuO₄), all four methods put the way from the gaseous precursor to the film too far uphill, by a mean 1.6 to 1.9 eV a molecule (47% to 57% of the mean size). Their spread doesn't show this error, and how it's shared among the steps is unknown.", "A random 162 steps were searched again on PET-MAD alone, about three times as hard and from another seed. In rev-vdW-DF2 its top was over 0.1 eV lower (about 14% of a typical barrier) in 24, and that much higher in 11. Only 10 of the lower ones were converged saddles that lead to the products, and those were at most 0.5 eV lower.", "As a test of the program alone, VASP made r²SCAN+rVV10 single points on the same structures for 1099 steps of smaller fragments without spin. Its barriers differed from our DFT code's by a mean 0.004 eV (0.6% of their mean size), and by at most 0.03."], "outcome": "The top is a saddle that was converged on DFT's forces, with a negative curvature along its mode. DFT relaxations from its two sides gave the structures before and after it. Those could stop at 0.05 eV/Å, so either may be a shelf and no true minimum.", "top_above_the_reactants_eV": {"rev-vdW-DF2": 0.84, "r²SCAN+rVV10": 0.83, "optB88-vdW": 0.92, "RPBE": 0.6, "range": "0.32 eV, 40% of their mean size (0.09 eV without RPBE)"}, "reaction_energy_eV": {"rev-vdW-DF2": -0.97, "r²SCAN+rVV10": -1.08, "optB88-vdW": -0.99, "RPBE": -0.8, "range": "0.28 eV, 29% of their mean size (0.11 eV without RPBE)", "signs": "agree"}, "rates": {"about": "By transition-state theory, at kT/h over the highest in free energy of the top and the two sides, with no tunnelling, diffusion or count of equivalent paths. Where two fragments meet, a constant is per site, and is to be multiplied by both coverages. The adsorbate's atoms vibrate harmonically on a rigid slab, with imaginary modes and those under 50 cm⁻¹ raised to that, which understates the entropy of what is loosely bound.", "°C": [200, 300, 400], "forward": {"rev-vdW-DF2_zero_point_change_to_the_top_eV": -0.19, "rev-vdW-DF2_prefactor_over_the_top_at_300_°C_per_s": "6.7e+13", "log10_rate_constant_per_s": {"rev-vdW-DF2": [6.8, 8.1, 9.0], "r²SCAN+rVV10": [6.9, 8.2, 9.1], "optB88-vdW": [6.0, 7.4, 8.4], "RPBE": [9.3, 10.2, 10.8], "range": [3.3, 2.8, 2.4], "range_without_RPBE": [0.9, 0.8, 0.7]}}, "backward": {"rev-vdW-DF2_zero_point_change_to_the_top_eV": -0.06, "rev-vdW-DF2_prefactor_over_the_top_at_300_°C_per_s": "1.2e+14", "log10_rate_constant_per_s": {"rev-vdW-DF2": [-4.6, -1.2, 1.1], "r²SCAN+rVV10": [-5.7, -2.2, 0.3], "optB88-vdW": [-5.7, -2.1, 0.3], "RPBE": [-0.3, 2.3, 4.1], "range": [5.4, 4.5, 3.8], "range_without_RPBE": [1.1, 1.0, 0.8]}}}, "in_rev-vdW-DF2": {"apart": {"Ta(N(CH3)2)(NH2)*": "Ta to 1 N and 4 Ta; N to 1 Ta (×2)", "Ta(N(CH3)2)(NH)*": "Ta to 1 N and 4 Ta; N to 1 Ta (×2)", "H*": "H to 2 Ta"}, "along_the_path": {"before": {"eV_against_the_top_on_the_structures_mesh": -0.75, "parting_N11–H12_Å": 1.03, "bonded": "Ta to 2 N and 4 Ta; N to 1 Ta"}, "top": {"eV_against_the_top_on_the_structures_mesh": 0.0, "parting_N11–H12_Å": 1.42, "bonded": "Ta to 2 N and 4 Ta; N to 1 Ta; H to 2 Ta"}, "after": {"eV_against_the_top_on_the_structures_mesh": -0.88, "parting_N11–H12_Å": 2.53, "bonded": "Ta to 2 N and 4 Ta; N to 1 Ta; H to 3 Ta"}}, "at_the_top": {"bonds_to_the_slab_Å": {"Ta1–N(s)": [2.07, 2.22], "Ta1–Ta(s)": [2.89, 3.02, 3.14, 3.48], "N11–Ta(s)": [2.17], "H12–Ta(s)": [2.1, 2.26]}, "own_bonds_Å": {"Ta1–N6": 1.99, "C2–N6": 1.46, "N6–C7": 1.45, "Ta1–N11": 2.01}, "bader_charge_e": 0.16, "bader_charges_e": {"Ta1": 1.67, "C2": 0.33, "N6": -1.15, "C7": 0.35, "N11": -1.3}, "work_function_eV": {"clean": 4.28, "with_it": 3.61}, "d_band_centre_of_the_bonded_atoms_when_clean_eV": 0.95, "largest_move_of_a_slab_atom_Å": 0.11, "wavenumbers_cm-1": "1318i 22 61 66 88 121 151 179 209 224 231 291 334 447 533 600 631 731 926 943 1036 1054 1115 1131 1158 1238 1385 1409 1420 1434 1437 1456 2875 2881 2921 2929 2972 3016 3408", "structure_Å": "Ta1 0.00 0.00 1.13; C2 -1.70 -1.08 3.35; H3 -2.02 -0.56 4.26; H4 -2.42 -0.83 2.55; H5 -1.75 -2.17 3.54; N6 -0.34 -0.69 2.97; C7 0.61 -0.94 4.04; H8 0.35 -0.37 4.95; H9 0.62 -2.01 4.31; H10 1.62 -0.66 3.72; N11 1.75 0.96 1.40; H12 2.02 2.02 0.49; H13 2.39 1.14 2.18; Ta(s) -1.58 0.25 -1.27; Ta(s) 0.40 2.83 -0.85; Ta(s) 0.42 -2.40 -0.85; N(s) 0.47 0.77 -0.89; Ta(s) 2.55 0.23 -0.47; N(s) -1.13 -1.37 0.08"}}, "run_times": ["a search for a fragment's poses with the learned potential PET-MAD (109 atoms): 895 s on 16 vCPUs (AMD EPYC).", "a search for a step's saddles with the learned potential PET-MAD (109 atoms): 975 s on 16 vCPUs (AMD EPYC).", "rev-vdW-DF2 search for a saddle and its ends in our DFT code, with the learned potential PET-MAD choosing the steps, 2 runs (109 atoms): 1,593 to 2,916 s each on 16 vCPUs (Intel Xeon).", "rev-vdW-DF2 relaxation of a slab in our DFT code (96 atoms): 72 s on 16 vCPUs (AMD EPYC).", "rev-vdW-DF2 single point on a slab in our DFT code, with a search for lower electronic states, 3 runs (96 to 109 atoms): 88 to 674 s each on 16 vCPUs (AMD EPYC, Intel Xeon).", "r²SCAN+rVV10 single point on a slab in our DFT code, with a search for lower electronic states, 2 runs (96 to 109 atoms): 280 to 334 s each on 16 vCPUs (AMD EPYC).", "optB88-vdW single point on a slab in our DFT code, with a search for lower electronic states, 2 runs (96 to 109 atoms): 127 to 419 s each on 16 vCPUs (Intel Xeon).", "RPBE single point on a slab in our DFT code, with a search for lower electronic states, 2 runs (96 to 109 atoms): 94 to 103 s each on 16 vCPUs (AMD EPYC, Intel Xeon).", "searches for saddles and their ends with a learned potential, and not DFT (109 atoms): 8 s on one shared H100.", "rev-vdW-DF2 force constants of an adsorbate by finite differences in our DFT code, 3 runs (109 atoms): 837 to 1,528 s each on 16 vCPUs (AMD EPYC)."]}